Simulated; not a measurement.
{"formula": "BaAgAuGeSe4", "space_group": "C2", "property": "orbital make-up of the electronic states", "method": {"name": "r²SCAN+rVV10, with Löwdin's projections of the states", "program": "our DFT code", "known_error": "In our tests on 61 crystals, our DFT code and VASP agreed within 0.05 eV on a centre and 1 point on a share nine times in ten, but another choice of orbitals often changes a share by 10 to 60% of itself, and typically moves a centre by 0.1 eV, or by 0.3 for an early metal's d and 0.7 for a metal's p."}, "notes": ["Our DFT code projects the states on free atoms' orbitals, made orthogonal by Löwdin's method, and our own script averages over energy, so counts and shares are approximate.", "A shell's centre is the mean energy of the middle 80% of its filled states, over all its element's atoms, and its marks are the means around their 10% and 90% points. Its count includes its share of the bonds, so a formally empty shell has one too.", "Energies are from the valence-band top, and states are counted down to −12 eV, or −17 for Ba 5p, Ge 4s, Ge 4p and Se 4p. A shell may have gaps between its marks, so its centre is a mean and needn't be a level. Weight in a distant band can pull a mark far out, and the centre too.", "The shares of the highest filled and the lowest empty state are means over any states that are degenerate with them. Those within 0.3 eV can differ, since a flatter band nearby can outweigh that state.", "The rest of the states lies in shells that aren't named, such as most elements' outer s, or in no orbital, as between the atoms. Most metals' empty p shells aren't projected on, so their neighbours' counts and shares take in part of that weight.", "The empty d shell of Ba is projected on for the shares, and not for the counts.", "The d shell of Ba is wide enough to take in part of the neighbours' states, so its weight in the filled states can be too high.", "These states are calculated without spin–orbit coupling, which would split Au 5d, Ba 5p and Se 4p.", "The remaining notes are on the crystal's structure and ground state.", "r²SCAN+rVV10 puts Cu's and Ag's filled d levels too high, so such a compound's gap is typically 0.6 to 1.1 eV too narrow, and can close."], "structure": {"cell": {"a": 9.983, "b": 8.336, "c": 6.89, "beta": 131.18}, "sites": [["Ag", "2a", 0, 0, 0], ["Ba", "2b", 0, 0.6793, 0.5], ["Au", "2a", 0, 0.3456, 0], ["Ge", "2b", 0, 0.175, 0.5], ["Se", "4c", 0.1827, 0.3394, 0.8778], ["Se", "4c", 0.1869, 0.0111, 0.4899]], "relaxed_in": "r²SCAN+rVV10", "starting_structure": "a calculated one from the Open Quantum Materials Database"}, "values": {"filled_shells": {"Ag 4d": {"electrons_per_atom": 9.8, "centre_eV": -4.38, "lower_mark_eV": -5.4, "upper_mark_eV": -2.9}, "Ba 5p": {"electrons_per_atom": 6.0, "centre_eV": -13.88, "lower_mark_eV": -14.5, "upper_mark_eV": -13.3}, "Au 5d": {"electrons_per_atom": 9.6, "centre_eV": -4.1, "lower_mark_eV": -5.6, "upper_mark_eV": -2.4}, "Ge 4s": {"electrons_per_atom": 1.3, "centre_eV": -10.72, "lower_mark_eV": -15.3, "upper_mark_eV": -7.6}, "Ge 4p": {"electrons_per_atom": 2.3, "centre_eV": null, "lower_mark_eV": null, "upper_mark_eV": -3.2}, "Se 4p": {"electrons_per_atom": 4.7, "centre_eV": -3.62, "lower_mark_eV": -6.5, "upper_mark_eV": -1.8}}, "shares_within_0.3_eV_of_the_valence_band_top_percent": {"Se 4p": 56, "Ag 4d": 12, "Au 5d": 12, "Ba 5d": 2, "Ge 4p": 1, "Ge 4s": 1, "the rest": 16}, "shares_within_0.3_eV_of_the_conduction_band_bottom_percent": {"Se 4p": 40, "Ge 4s": 25, "Ba 5d": 18, "Au 5d": 4, "Ag 4d": 1, "Ge 4p": 1, "the rest": 12}, "shares_of_the_highest_filled_state_percent": {"Se 4p": 56, "Ag 4d": 12, "Au 5d": 10, "Ba 5d": 4, "Ge 4s": 3, "the rest": 15}, "shares_of_the_lowest_empty_state_percent": {"Se 4p": 39, "Ge 4s": 24, "Ba 5d": 20, "Au 5d": 6, "Ag 4d": 2, "the rest": 10}}, "ground_state": {"method": "r²SCAN+rVV10", "program": "our DFT code", "energy_above_hull_meV_per_atom": 9, "magnetic_order": "none"}, "notes_on_the_results": {"notes": ["Part of Ge 4p lies far down, among the s bands, which pull its lower mark down to −14.2 eV, and can pull its centre too, which comes out at −6.83 eV, so neither is given as a value.", "The highest energy at which Ba 5p holds most of the states is −13.49 eV, with no empty range between that and the next filled states."]}, "run_times": {"this_property": ["Our DFT code, r²SCAN+rVV10 single point with density of states, 2 runs (8 atoms, 6×6×6 k-mesh, 11×11×11 k-mesh for the density of states): 65 to 70 s each on 16 vCPUs (AMD EPYC).", "Of these, the runs added for the analysis of the shells (methods run: r²SCAN+rVV10) used 17 vCPU-minutes.", "Of these, the runs added for the analysis of the band edges (methods run: r²SCAN+rVV10) used 19 vCPU-minutes.", "A calculation may also rest on runs that weren't added for it."]}}